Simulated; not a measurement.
{"formula": "CsSrVBr6", "space_group": "P312", "property": "electric field gradients and quadrupole couplings", "method": {"name": "r²SCAN+U+rVV10 (U = 1 eV on V)", "program": "dft", "known_error": "In our tests on 74 crystals, none a known magnet or with a U, 83 quadrupole couplings lay typically 10% from the measured ones, but small ones can be far off, and in four salts with nearly degenerate d orbitals Fe's Mössbauer splittings were mostly 1.6 to 3 times too large."}, "notes": ["The gradients are for atoms at rest. Vzz is the tensor's principal value of largest size. A coupling is the size of eQVzz/h, for the isotope's tabulated quadrupole moment Q (Stone, IAEA, INDC(NDS)-0833, 2021).", "The gradients are those of the magnetic state, whose order, uneven filling of the orbitals or slight distortion can give a site a gradient or an asymmetry that the structure's symmetry forbids. Where it makes a site's atoms differ, the largest is given. An NQR line leaves out the hyperfine field of that order, which would split it.", "The remaining notes are on the crystal's structure and ground state.", "In our tests on five chlorides and bromides, the gap in r²SCAN with a U was up to 1.5 eV too narrow.", "r²SCAN+U+rVV10 can choose the wrong magnetic order, or give one to a crystal that really has none."], "caution": "The crystal's structure or ground state is in some doubt; see the notes after the results.", "values": {"sites": {"Cs": {"Vzz_1e21_V_per_m2": -4.58, "asymmetry": 0.0, "isotope": "133Cs", "quadrupole_coupling_size_MHz": 0.38, "highest_NQR_line_MHz": 0.081}, "Sr": {"Vzz_1e21_V_per_m2": 3.36, "asymmetry": 0.0, "isotope": "87Sr", "quadrupole_coupling_size_MHz": 24.8, "highest_NQR_line_MHz": 4.13}, "V": {"Vzz_1e21_V_per_m2": 7.06, "asymmetry": 0.0, "isotope": "51V", "quadrupole_coupling_size_MHz": 8.87, "highest_NQR_line_MHz": 1.9}, "Br": {"Vzz_1e21_V_per_m2": 19.8, "asymmetry": 0.39, "Vzz_axis": "towards a neighbouring V", "isotope": "79Br", "quadrupole_coupling_size_MHz": 148, "highest_NQR_line_MHz": 75.6}}}, "structure": {"cell": {"a": 7.327, "c": 7.702}, "sites": [["Cs", "1a", 0, 0, 0], ["Sr", "1d", "1/3", "2/3", 0.5], ["V", "1f", "2/3", "1/3", 0.5], ["Br", "6l", 0.3859, 0.0473, 0.6956]], "relaxed_in": "r²SCAN+U+rVV10 (U = 1 eV on V)", "starting_structure": "a calculated one from the Alexandria database"}, "ground_state": {"method": "r²SCAN+U+rVV10", "program": "dft", "energy_above_hull_meV_per_atom": 91, "magnetic_order": "ferromagnetic", "kind_of_order_is_decided_in_this_method": false}, "notes_on_the_results": {"notes": ["By Löwdin's projections, Br's p orbital along the axis of Vzz holds 1.70 electrons, and the two across it 1.87 each on average. These counts move charge from anions to cations, so they compare only between sites with like neighbours, and to about 0.03 electron. In our tests an imbalance of under 0.2 electron followed the gradient poorly.", "The remaining notes are on the crystal's structure and ground state.", "The magnetic order is undecided, since the lowest states are too close to rank with confidence. The spins lie 7.3 Å or more apart and hardly couple, so they would be paramagnetic at all but the lowest temperatures.", "The electrons with a U may settle in several states, and this is the lowest that a search found in this cell."]}, "run_times": {"this_property": ["r²SCAN+U+rVV10 single point with electric field gradients (9 atoms, 150 k-points, spin-polarised): 55 s on 16 vCPUs (Intel Xeon).", "r²SCAN+U+rVV10 single point (9 atoms, 150 k-points, spin-polarised): 32 s on 16 vCPUs (Intel Xeon).", "Together these used 23 vCPU-minutes."]}}